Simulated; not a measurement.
{"formula": "SrLaAu", "space_group": "Cmcm", "property": "relaxed structure and formation energy", "method": {"name": "r²SCAN", "program": "dft", "known_error": "On alloys and other crystals with few anions or none in our tests, it missed measured formation enthalpies by 0.05 eV per atom and volumes by 1.5% on average. Its competing phases and elements may have used any of our builds. Put on one zero, their energies agreed within 0.13 meV per atom in nine of ten, but about one magnetic run in fifty ended in another state."}, "notes": ["A learned potential took the relaxation's first steps, and DFT finished it. No distortion of lower symmetry was looked for, except any that an order of spins or orbitals brings, so the crystal may be unstable against one.", "The values with spin–orbit coupling rest on a further run, with no atom moved. All the others leave it out.", "The hull is built from a list of measured and predicted phases of these elements, in the same method. Most of those were relaxed by a learned potential and then loosely by DFT, which in a few left the potential's cell as it was.", "In our tests the cohesive energies of 22 transition metals missed by 0.4 eV per atom on average, and a compound carries its elements' errors in proportion.", "The states at the Fermi level are averaged over about 0.1 eV.", "The formation energy is relative to fcc Sr (ferromagnetic in r²SCAN, unlike the real metal; the moments lower that metal by about 8 meV per Sr atom), double hcp La and fcc Au."], "values": {"formation_energy_eV_per_atom": -0.516, "energy_above_hull_meV_per_atom": 96, "cohesive_energy_eV_per_atom": 3.57, "band_gap_eV": 0.0, "states_at_fermi_level_per_eV_per_atom": 0.93, "unenhanced_sommerfeld_coefficient_mJ_per_K2_per_mol_of_atoms": 2.2, "density_g_per_cm3": 7.34, "volume_Å3_per_atom": 31.94, "magnetic_order": "none", "formation_energy_with_spin_orbit_eV_per_atom": -0.519, "band_gap_with_spin_orbit_eV": 0.0, "states_at_fermi_level_with_spin_orbit_per_eV_per_atom": 0.91, "dimensions_of_bonding": 3, "is_polar": false, "nearest_neighbours_Å": {"La–Au": 3.07, "Sr–Au": 3.35}, "neighbours": {"Sr": "6 Au (2 at 3.35 and 4 at 3.41 Å), 4 Sr (2 at 3.76 and 2 at 3.81 Å) and 4 La (2 at 3.89 and 2 at 4.21 Å)", "La": "2 Au at 3.07 Å (77° apart), 6 La (4 at 3.56 and 2 at 3.81 Å) and 4 Sr (2 at 3.89 and 2 at 4.21 Å)", "Au": "2 La at 3.07 Å and 6 Sr (2 at 3.35 and 4 at 3.41 Å)"}, "shortest_distances_of_other_pairs_Å": {"Au–Au": 3.81}, "lowest_mixture_of_other_formulas": [{"formula": "Sr7Au3", "space_group": "P6_3mc", "share_of_atoms": 0.476, "formation_energy_eV_per_atom": -0.537, "structure_is_from": "the Materials Project"}, {"formula": "La2Au", "space_group": "Pnma", "share_of_atoms": 0.429, "formation_energy_eV_per_atom": -0.632, "structure_is_from": "the Materials Project"}, {"formula": "LaAu", "space_group": "Cmcm", "share_of_atoms": 0.095, "formation_energy_eV_per_atom": -0.9, "structure_is_from": "the Materials Project"}], "energy_above_that_mixture_meV_per_atom": 96}, "structure": {"cell": {"a": 3.811, "b": 17.849, "c": 5.633}, "sites": [["Sr", "4c", 0, 0.0696, 0.25], ["La", "4c", 0, 0.7799, 0.25], ["Au", "4c", 0, 0.4151, 0.25]], "relaxed_in": "r²SCAN", "before_relaxation": {"source": "a calculated one from the Alexandria database", "space_group": "Cmcm", "cell": {"a": 3.849, "b": 17.75, "c": 5.668}, "sites": [["Sr", "4c", 0, 0.0707, 0.25], ["La", "4c", 0, 0.7778, 0.25], ["Au", "4c", 0, 0.414, 0.25]]}}, "notes_on_the_results": {"notes": ["Another structure of this formula, one built by analogy with a form of LaMgAu, in space group P-62m, lies 72 meV per atom above the crystal.", "No lower state came from starting with parallel or opposed spins. The first, coarse run had moments, which died in the relaxation."]}, "run_times": {"relaxation_and_ground_state": ["The learned potential PET-MAD, first guess at the structure, which DFT may not use (6 atoms): 12 s on 4 vCPUs (AMD EPYC).", "r²SCAN single point, 12 runs: from 9 s (6 atoms, 160 k-points, light settings) to 45 s (12 atoms, 100 k-points, spin-polarised, light settings) on 4 vCPUs, summing to 4.8 min.", "r²SCAN single point, 6 runs (12 atoms, spin-polarised, light settings): from 14 s (80 k-points) to 24 s (100 k-points) on 16 vCPUs (AMD EPYC), summing to 1.8 min.", "r²SCAN relaxation, 2 runs (6 atoms, 240 k-points, spin-polarised, 6 steps): 23 s each on 16 vCPUs (AMD EPYC).", "r²SCAN single point with band energies (6 atoms, 240 k-points, bands at 228 k-points): 10 s on 16 vCPUs (AMD EPYC).", "r²SCAN single point with density of states (6 atoms, 135 k-points, 1,080-point k-mesh for the density of states): 22 s on 4 vCPUs (AMD EPYC).", "r²SCAN+SOC single point with density of states (6 atoms, 135 k-points, 1,080-point k-mesh for the density of states): 20 s on 16 vCPUs (AMD EPYC).", "Together these used 71 vCPU-minutes."]}}